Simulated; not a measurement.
{"formula": "Tl3Cd2NpSe6", "space_group": "C2/m", "property": "Bader charges", "method": {"name": "r²SCAN+rVV10, with Bader's analysis of the density", "program": "our DFT code", "known_error": "In our tests on over 100 crystals, our DFT code's and VASP's mean charges of an element differed by 0.01 e in the median, and by about 0.3 e at most, in perchlorates, where our DFT code's match a calculation with all the electrons."}, "notes": ["A Bader charge is not an oxidation state: in a salt it's usually smaller, and in an alloy it also counts how the atoms share the space.", "Our own script averages the atoms' charges, and gives any maximum of the density on a bond between two like atoms of a non-metal or metalloid to those atoms.", "The values leave out spin–orbit coupling.", "The remaining notes are on the crystal's structure and ground state.", "A partly filled 5f shell has several states in r²SCAN, and a calculation can end in one that is up to 0.1 eV per atom above the lowest, with another gap and another ranking of the magnetic orders.", "The ground state's moments on neptunium are the spins alone, without the orbital moments that spin–orbit coupling brings. The real moments on neptunium, and their order, may be quite different, or they may vanish.", "r²SCAN puts the filled 5f levels of neptunium too high and the empty ones too low, so the real gap may be much wider than r²SCAN's. The ground state leaves out spin–orbit coupling, which may narrow or close its gap.", "r²SCAN+rVV10 can choose the wrong magnetic order, or give one to a crystal that really has none."], "structure": {"cell": {"a": 6.973, "b": 12.104, "c": 8.013, "beta": 106.64}, "sites": [["Tl", "2a", 0, 0, 0], ["Tl", "4g", 0, 0.3304, 0], ["Cd", "4h", 0, 0.1656, 0.5], ["Np", "2d", 0, 0.5, 0.5], ["Se", "4i", 0.247, 0, 0.7139], ["Se", "8j", 0.2325, 0.3379, 0.7073]], "relaxed_in": "r²SCAN+rVV10", "starting_structure": "a calculated one from the Alexandria database"}, "values": {"mean_charges_e": {"Tl": 0.56, "Cd": 0.88, "Np": 1.87, "Se": -0.88}, "mean_basin_volumes_Å3": {"Tl": 29.0, "Cd": 18.2, "Np": 19.7, "Se": 30.1}}, "ground_state": {"method": "r²SCAN+rVV10", "program": "our DFT code", "energy_above_hull_meV_per_atom": 58, "magnetic_order": "antiferromagnetic"}, "run_times": {"this_property": ["Our DFT code, r²SCAN+rVV10 single point with Bader charges (24 atoms, 147 k-points, spin-polarised): 3.1 min on 16 vCPUs (Intel Xeon)."]}}